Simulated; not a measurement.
{"formula": "BaMnO3", "space_group": "P6_3cm", "property": "magnetocrystalline anisotropy and orbital moments", "method": {"name": "r²SCAN with spin–orbit coupling, in the projected form, by second variation, without the spins' canting", "program": "dft", "known_error": "On insulators with first-row d³ or high-spin d⁵ ions in our tests, it missed the measured anisotropy by up to 0.35 meV per magnetic atom. On eight of those in the DFT code, second variation missed by up to 0.13 meV, which was half of that crystal's measured value, and gave the wrong sign for one with a tiny anisotropy. r²SCAN has no unique form for spins that can tilt. On 60 random magnets with small cells, in the DFT code but with older PAW data and coarser k-meshes, the spin–orbit part in its multicollinear form, which we trust less, differed from the projected form's by a median of 21%, and had the other sign for 6."}, "notes": ["These values belong to the calculated collinear order, which may well not be the real one, and another order would have others.", "The anisotropy is for 0 K, and includes the dipolar energy. We haven't tested the orbital moments against measurements.", "The remaining notes are on the crystal's structure and ground state.", "In our tests on oxides, the gap in r²SCAN with a U missed measured ones by 0.5 eV on average, and was about as often too wide as too narrow.", "r²SCAN+U can choose the wrong magnetic order, or give one to a crystal that really has none."], "caution": "Some of these results are doubtful; see the notes after them.", "structure": {"cell": {"a": 9.906, "c": 4.868}, "sites": [["Ba", "6c", 0.3338, 0, 0], ["Mn", "2a", 0, 0, 0.1895], ["Mn", "4b", "1/3", "2/3", 0.2933], ["O", "6c", 0.1477, 0, 0.4375], ["O", "12d", 0.1856, 0.5188, 0.5448]], "relaxed_in": "r²SCAN+U (U = 1.7 eV on Mn)", "starting_structure": "a measured one from the Crystallography Open Database"}, "values": {"anisotropy_constant_MJ_per_m3": -0.31, "anisotropy_energy_meV_per_magnetic_atom": -0.13, "easy_plane_at_right_angles_to": "c", "direction_is_clear_of_the_known_error": false, "orbital_moments_μB": {"spins along c": {"Mn1": -0.01, "Mn2": -0.01}, "spins along a": {"Mn1": -0.011, "Mn2": -0.011}}}, "measured": ["The measured direction of the moments is in the basal plane, at 1.7 K, by neutron diffraction, on a powder (Cussen and Battle, Chemistry of Materials, 2000).", "A measured direction is that of the real order, which may not be the calculated one, and can change with temperature."], "ground_state": {"method": "r²SCAN+U", "program": "dft", "energy_above_hull_meV_per_atom": 0, "magnetic_order": "antiferromagnetic"}, "notes_on_the_results": {"notes": ["In the calculated order, spins are opposed in all of the Mn1–Mn1 pairs at 2.43 Å and in all of the Mn2–Mn2 pairs at 2.43 Å. An element's sites are numbered as they come in the structure. The real crystal's pattern can be another.", "Spin–orbit coupling is added to the collinear state by second variation. In r²SCAN the spin moments within atomic spheres are Mn1 ±2.41, Mn2 ±2.41 μB. This calculation leaves out the U, so its moments and gap differ from the ground state's. Without spin–orbit coupling, and on a rough k-mesh, the gap is about 2.9 eV.", "The spins come out lying in the plane at right angles to c. Along c they cost 0.134 meV per magnetic atom more, so K = −0.312 MJ/m³. In our tests on insulators semilocal functionals have missed by as much as this K, so which direction is easiest is in some doubt.", "In meV per magnetic atom, the energy along a less that along c is made of −0.066 from spin–orbit coupling in second variation and −0.068 from the dipolar fields between the atoms (without a sample's shape). Half the change in each element's spin–orbit energy is Ba +0.004, Mn −0.071, O +0.001. That splits what two elements cause together equally between them, and would add up to the first part if second order were exact.", "Orbital moments are means over a site's atoms, projected on orthogonalised (Löwdin) atomic orbitals, in second variation, and positive where parallel to the atom's spin.", "The dipolar part is summed over the spin density of the run without spin–orbit coupling. It leaves out each atom's field on itself, taking an atom to be all the points that lie nearest to it. With touching spheres as the atoms, it would be −0.075 meV per magnetic atom, in place of −0.068.", "In its projected form, r²SCAN sees the spin density only along the direction that is being tested, so a tilt of the spins away from that direction has no exchange field. Symmetry lets the spins cant when they lie along some of these directions. The projected form leaves out the energy of that canting, which can exceed the whole anisotropy, and reverse its sign. Second variation in the multicollinear form, which includes canting but can also give an ion a false anisotropy, above all one of spin ½, would make the whole energy along a less that along c −0.139 meV per magnetic atom, in place of −0.134.", "The finest k-mesh has 360 points, with a smearing of 0.05 eV. The directions are compared by their free energies at that smearing. The PAW data and the cutoff, of 594 eV, are the defaults of the DFT code."]}, "run_times": {"this_property": ["r²SCAN single point (30 atoms, 45 k-points, spin-polarised): 28 s on 8 vCPUs (Intel Xeon).", "NumPy and SciPy, dipolar sum over the spin density: 15 s on 8 vCPUs (Intel Xeon).", "r²SCAN single point with force-theorem magnetic anisotropy, continued from the converged state, 2 runs (30 atoms, 45 k-points, 360-point k-mesh for the non-self-consistent bands, spin-polarised): 6.6 to 7.0 min each on 8 vCPUs (Intel Xeon).", "Together these used 1.9 vCPU-hours."]}}